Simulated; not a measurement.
{"formula": "Nb3W2Mo2", "space_group": "R-3m", "property": "electric field gradients and quadrupole couplings", "method": {"name": "r²SCAN", "program": "dft", "known_error": "In our tests on 74 crystals, 83 quadrupole couplings of various elements lay typically 10% from the measured ones, and within 25% four times in five, though small ones can be far off."}, "notes": ["The gradients are for atoms at rest. Vzz is the tensor's principal value of largest size. A coupling is the size of eQVzz/h, for the isotope's tabulated quadrupole moment Q (Stone, IAEA, INDC(NDS)-0833, 2021). A site's number counts its element's sites in the structure's order.", "Spin–orbit coupling is left out, which can move the gradients at and beside W. In our tests it moved some heavy elements' by next to nothing, and Bi's in Bi₂Se₃ by over half.", "We haven't compared a gradient at W with measurement, so the known error doesn't cover it."], "caution": "Some of these results are doubtful; see the notes after them.", "values": {"sites": {"Nb1": {"Vzz_1e21_V_per_m2": 2.17, "asymmetry": 0.0, "Vzz_axis": "along c (towards a neighbouring Nb)", "isotope": "93Nb", "quadrupole_coupling_size_MHz": 16.8, "highest_NQR_line_MHz": 2.79}, "Nb2": {"Vzz_1e21_V_per_m2": -0.36, "asymmetry": 0.0, "Vzz_axis": "along c (along its bonds to Mo and Nb)", "isotope": "93Nb", "quadrupole_coupling_size_MHz": 2.79, "highest_NQR_line_MHz": 0.465}, "W": {"Vzz_1e21_V_per_m2": -1.95, "asymmetry": 0.0}, "Mo": {"Vzz_1e21_V_per_m2": -0.28, "asymmetry": 0.0, "isotope": "95Mo", "quadrupole_coupling_size_MHz": 0.15, "highest_NQR_line_MHz": 0.045}}}, "structure": {"cell": {"a": 4.536, "c": 19.502}, "sites": [["Nb", "3a", 0, 0, 0], ["Nb", "6c", 0, 0, 0.1441], ["W", "6c", 0, 0, 0.427], ["Mo", "6c", 0, 0, 0.2859]], "relaxed_in": "r²SCAN", "starting_structure": "a calculated one from the Alexandria database"}, "ground_state": {"method": "r²SCAN", "program": "dft", "energy_above_hull_meV_per_atom": 15, "magnetic_order": "none"}, "notes_on_the_results": {"notes": ["At Nb2, a coarser mesh of k-points changes the gradient by 6%.", "By Löwdin's projections, Nb1's d orbitals hold 4.30 electrons, and dxy + dx²−y² − (dxz + dyz)/2 − dz² is −0.03, with z along the axis of Vzz; Nb2's d orbitals hold 4.40 electrons, and dxy + dx²−y² − (dxz + dyz)/2 − dz² is +0.02, with z along the axis of Vzz. These counts move charge from anions to cations, so they compare only between sites with like neighbours, and to about 0.03 electron. A positive imbalance makes Vzz more positive, but uneven p orbitals, which aren't counted, often outweigh it.", "At W and Mo, a coarser mesh of k-points may change the gradient by up to a quarter, or by 0.04 × 10²¹ V/m² where it is small."]}, "run_times": {"this_property": ["r²SCAN single point with electric field gradients (7 atoms, 4,000 k-points): 14 s on 16 vCPUs (AMD EPYC).", "r²SCAN single point with electric field gradients (7 atoms, 1,568 k-points): 15 s on 4 vCPUs (AMD EPYC).", "r²SCAN single point (7 atoms, 864 k-points): 17 s on 4 vCPUs (AMD EPYC).", "Together these used 5.9 vCPU-minutes."]}}